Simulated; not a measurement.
{"formula": "Ba6PtAu2S", "space_group": "R3", "property": "orbital make-up of the electronic states", "method": {"name": "r²SCAN, with Löwdin's projections of the states", "program": "our DFT code", "known_error": "In our tests on 61 crystals, our DFT code and VASP agreed within 0.05 eV on a centre and 1 point on a share nine times in ten, but another choice of orbitals often changes a share by 10 to 60% of itself, and typically moves a centre by 0.1 eV, or by 0.3 for an early metal's d and 0.7 for a metal's p."}, "notes": ["Our DFT code projects the states on free atoms' orbitals, made orthogonal by Löwdin's method, and our own script averages over energy, so counts and shares are approximate.", "A shell's centre is the mean energy of the middle 80% of its filled states, over all its element's atoms, and its marks are the means around their 10% and 90% points. Its count includes its share of the bonds, so a formally empty shell has one too.", "Energies are from the Fermi level, and states are counted down to −12 eV, or −17 for Ba 5p and S 3p. A shell may have gaps between its marks, so its centre is a mean and needn't be a level. Weight in a distant band can pull a mark far out, and the centre too.", "Densities of states are of both spins, and are converged to about 5%, except beside narrow peaks and in dips. Those at the Fermi level are averaged over about 0.1 eV, so beside a steep edge they take in its tail.", "The rest of the states lies in shells that aren't named, such as most elements' outer s, or in no orbital, as between the atoms. Most metals' empty p shells aren't projected on, so their neighbours' counts and shares take in part of that weight.", "The empty d shell of Ba is projected on for the shares, and not for the counts.", "The d shell of Ba is wide enough to take in part of the neighbours' states, so its weight at the Fermi level can be too high.", "These states are calculated without spin–orbit coupling, which would split Au 5d, Ba 5p and Pt 5d."], "values": {"filled_shells": {"Ba 5p": {"electrons_per_atom": 6.0, "centre_eV": -14.3, "lower_mark_eV": -14.5, "upper_mark_eV": -14.1}, "Pt 5d": {"electrons_per_atom": 9.6, "centre_eV": -2.84, "lower_mark_eV": -3.0, "upper_mark_eV": -2.7}, "Au 5d": {"electrons_per_atom": 9.8, "centre_eV": -4.66, "lower_mark_eV": -4.8, "upper_mark_eV": -4.6}, "S 3p": {"electrons_per_atom": 5.5, "centre_eV": -3.39, "lower_mark_eV": -3.8, "upper_mark_eV": -2.7}}, "states_at_the_fermi_level_per_eV_per_atom": 0.51, "mean_states_per_eV_per_atom_in_ranges_from_the_fermi_level": {"−1.5 to 0 eV": 0.4, "−0.3 to 0 eV": 0.69, "0 to 0.3 eV": 0.62, "0 to 1.5 eV": 1.01}, "shares_at_the_fermi_level_percent": {"Ba 5d": 64, "S 3p": 1, "Pt 5d": 1, "Au 5d": 1, "the rest": 33}, "states_at_the_fermi_level_per_eV_per_atom_of_its_element": {"Ba 5d": 0.55, "Pt 5d": 0.044, "Au 5d": 0.017, "S 3p": 0.074}}, "structure": {"cell": {"a": 8.015, "c": 22.561}, "sites": [["Ba", "9b", 0.011, 0.3658, 0], ["Ba", "9b", 0.01, 0.6451, 0.5021], ["Pt", "3a", 0, 0, 0.2458], ["Au", "3a", 0, 0, 0.4301], ["Au", "3a", 0, 0, 0.9323], ["S", "3a", 0, 0, 0.745]], "relaxed_in": "r²SCAN", "starting_structure": "a calculated one from the Alexandria database"}, "ground_state": {"method": "r²SCAN", "program": "our DFT code", "energy_above_hull_meV_per_atom": 71, "magnetic_order": "none"}, "notes_on_the_results": {"notes": ["Within 1.5 eV of the Fermi level the density of states, per eV and atom and averaged over about 0.1 eV, is highest (1.55) at +1.10 eV. Unaveraged, it is under 0.002, as in a gap or a very light band, from about −2.61 to −0.81 eV."]}, "run_times": {"this_property": ["Our DFT code, r²SCAN single point with density of states, 2 runs (10 atoms, 6×6×6 k-mesh, 10×10×10 k-mesh for the density of states): 1.9 min each on 16 vCPUs (Intel Xeon).", "Of these, the runs added for the analysis of the shells (methods run: r²SCAN) used 30 vCPU-minutes.", "Of these, the runs added for the analysis of the Fermi level (methods run: r²SCAN) used 30 vCPU-minutes.", "A calculation may also rest on runs that weren't added for it."]}}